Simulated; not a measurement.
{"formula": "ScPt7P2", "space_group": "I4/mmm", "property": "relaxed structure and formation energy", "method": {"name": "r²SCAN", "program": "our DFT code", "known_error": "On compounds other than oxides and halides in our tests, it missed measured formation enthalpies by 0.06 eV per atom and volumes by 1.6% on average. Its competing phases and elements may have used any of our builds. Put on one zero, their energies agreed within 0.13 meV per atom in nine of ten, but about one magnetic run in fifty ended in another state."}, "notes": ["A learned potential took the relaxation's first steps, and DFT finished it. No distortion of lower symmetry was looked for, except any that an order of spins or orbitals brings, so the crystal may be unstable against one.", "The values with spin–orbit coupling rest on a further run, with no atom moved. All the others leave it out. In our tests on six compounds, our DFT code and VASP differed by 0.01 eV per atom on average in the coupling's effect on the formation energy.", "The hull is built from a list of measured and predicted phases of these elements, in the same method. Most of those were relaxed by a learned potential and then loosely by DFT, which in a few left the potential's cell as it was.", "In our tests the cohesive energies of 22 transition metals missed by 0.4 eV per atom on average, and a compound carries its elements' errors in proportion.", "The states at the Fermi level are averaged over about 0.1 eV.", "A label such as Pt1 counts that element's sites, in the structure's order.", "The formation energy is relative to hcp Sc (ferromagnetic in r²SCAN, unlike the real metal; the moments lower that metal by about 40 meV per Sc atom), fcc Pt and black P (measured enthalpies usually start from red P or else from white P, which lies higher).", "Our list of phases has no other structure of this formula, so none was compared."], "values": {"formation_energy_eV_per_atom": -0.726, "energy_above_hull_meV_per_atom": 61, "cohesive_energy_eV_per_atom": 5.78, "band_gap_eV": 0.0, "states_at_fermi_level_per_eV_per_atom": 0.25, "unenhanced_sommerfeld_coefficient_mJ_per_K2_per_mol_of_atoms": 0.58, "density_g_per_cm3": 15.72, "volume_Å3_per_atom": 15.55, "magnetic_order": "none", "formation_energy_with_spin_orbit_eV_per_atom": -0.685, "band_gap_with_spin_orbit_eV": 0.0, "states_at_fermi_level_with_spin_orbit_per_eV_per_atom": 0.26, "dimensions_of_bonding": 3, "is_polar": false, "nearest_neighbours_Å": {"Pt–P": 2.41, "Sc–Pt": 2.79}, "neighbours": {"Sc": "12 Pt (4 at 2.79 and 8 at 2.85 Å) [cuboctahedron]", "Pt1": "4 Sc at 2.79 Å and 8 Pt at 2.85 Å [cuboctahedron]", "Pt2": "4 P at 2.51 Å and 6 Pt (4 at 2.79 and 2 at 2.95 Å) [PtP₄ tetrahedron, angles 104 to 112°]", "Pt3": "2 P at 2.41 Å (109° apart), 7 Pt (4 at 2.79, 2 at 2.85 and 1 at 2.95 Å) and 2 Sc at 2.85 Å", "P": "8 Pt (4 at 2.41 and 4 at 2.51 Å) [PPt₈ cube]"}, "shortest_distances_of_other_pairs_Å": {"Sc–Sc": 3.94}, "lowest_mixture_of_other_formulas": [{"formula": "ScPt5P", "space_group": "P4/mmm", "share_of_atoms": 0.7, "formation_energy_eV_per_atom": -0.915, "structure_is_from": "Alexandria"}, {"formula": "Pt5P2", "space_group": "C2/c", "share_of_atoms": 0.263, "formation_energy_eV_per_atom": -0.445, "structure_is_from": "the Materials Project"}, {"formula": "PtP2", "space_group": "Pa-3", "share_of_atoms": 0.037, "formation_energy_eV_per_atom": -0.794, "structure_is_from": "the Materials Project"}], "energy_above_that_mixture_meV_per_atom": 61}, "structure": {"cell": {"a": 3.941, "c": 20.025}, "sites": [["Sc", "2a", 0, 0, 0], ["Pt", "2b", 0, 0, 0.5], ["Pt", "4d", 0, 0.5, 0.25], ["Pt", "8g", 0, 0.5, 0.1029], ["P", "4e", 0, 0, 0.3274]], "relaxed_in": "r²SCAN", "before_relaxation": {"source": "a calculated one from the Alexandria database", "space_group": "I4/mmm", "cell": {"a": 3.967, "c": 20.206}, "sites": [["Sc", "2a", 0, 0, 0], ["Pt", "2b", 0, 0, 0.5], ["Pt", "4d", 0, 0.5, 0.25], ["Pt", "8g", 0, 0.5, 0.1024], ["P", "4e", 0, 0, 0.3273]]}}, "notes_on_the_results": {"notes": ["Through its 4 P, Pt2 shares edges with 6 Pt, and corners with 16 Pt (Pt–P–Pt 104 to 177°). Through its 2 P, Pt3 shares an edge with 1 Pt, and corners with 12 Pt (Pt–P–Pt 70 to 177°). That count leaves out Sc.", "No lower state came from starting with parallel spins."]}, "run_times": {"relaxation_and_ground_state": ["The learned potential PET-MAD, first guess at the structure, which DFT may not use (10 atoms): 9 s on 4 vCPUs (AMD EPYC).", "Our DFT code, r²SCAN single point, 5 runs (10 atoms): from 6 s (243 k-points, light settings) to 14 s (243 k-points, spin-polarised, light settings) on 4 vCPUs (Intel Xeon), summing to 49 s.", "Our DFT code, r²SCAN relaxation (10 atoms, 256 k-points, 6 steps): 14 s on 4 vCPUs (Intel Xeon).", "Our DFT code, r²SCAN relaxation (10 atoms, 675 k-points, 5 steps): 21 s on 16 vCPUs (Intel Xeon).", "Our DFT code, r²SCAN single point with band energies (10 atoms, 288 k-points, bands at 157 k-points): 12 s on 16 vCPUs (Intel Xeon).", "Our DFT code, r²SCAN single point with density of states (10 atoms, 144 k-points, 1,152-point k-mesh for the density of states): 22 s on 4 vCPUs (Intel Xeon).", "Our DFT code, r²SCAN+SOC single point with density of states (10 atoms, 144 k-points, 1,152-point k-mesh for the density of states): 23 s on 16 vCPUs (Intel Xeon).", "Together these used 21 vCPU-minutes."]}}